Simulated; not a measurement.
{"step": "Ru(chd)(CO)3* → Ru(chd)(CO)2* + CO*", "covered_by": "CO*, 6 in the cell, or 3.8 a nm²", "abbreviations": {"chd": "1,3-cyclohexadiene, C6H8"}, "face": "Ru(0001)", "about": "Part of a network of reactions for the thermal atomic layer deposition of Ru on itself. The slab was cut from the crystal at rev-vdW-DF2's lattice (a = 2.711, c = 4.276 Å), and is 6.4 Å thick, with its lowest 50% of atoms held. In rev-vdW-DF2's tests of this slab with Cl, CO and an adatom, a finer k-mesh than the energies' moved an energy of adsorption by up to 0.01 eV (0.5%), a wider cell (where the site was the same) by 0.01 eV (0.6%), and more held layers by 0.07 eV (3.3%), where the percentages are of those energies' mean size.", "method": "Plane-wave PAW DFT in our DFT code. rev-vdW-DF2 made the structures and vibrations, from starts that learned potentials proposed, and r²SCAN+rVV10, optB88-vdW and RPBE are single points on those structures. optB88-vdW is close kin to rev-vdW-DF2, so their agreement shows little. RPBE has no dispersion, so it binds large fragments too weakly, to the slab and to each other. A star marks what is adsorbed. Energies are electronic, with no zero-point energy unless they say so. PET-MAD ran with D3 dispersion. The slab is Ru100, with its lowest 50 atoms held, in a cell of 1.59 nm² by 25 Å, with a dipole correction. Its k-mesh is 2×2 shifted for structures and 3×3 shifted for energies, which are extrapolated from a Gaussian smearing of 0.2 eV. Each energy had a search for lower electronic states. rev-vdW-DF2's also tested for a magnet, and the other methods have spin only where it found one. In a bond or a structure the slab's atoms are marked (s) and the layer's (l), and z is from the slab's highest atom under the layer alone. Atoms count as bonded within 1.22 times the sum of their covalent radii plus 0.1 Å, and hollows of different stacking aren't told apart. Wavenumbers are with the slab held still, so by the reduced mass the stretch of a bond to one of its atoms is too low, by up to about half where that atom is much the lighter. The layer is held still too, so the stretch of a heavy atom's bond to one of its light atoms can be several times too low. The layer's copies are spectators, and whatever the equation names is added to them. Every structure has that same count, which stay whole on the slab but are arranged anew, and its energy is taken against the layer alone, as its own search arranged it, which needn't be the lowest way. What is added can squeeze the spectators into the rest of a small cell, which can cost more than on a wide face at this coverage. Only a metal atom that is added, bare or in a complex, may bond to spectators, and not if one of its ligands is their like. Any other bond to one counts as another species, and so as another step. Whether such a layer would form, or last at a process's temperature, isn't tested here. Each reactant and product is at its lowest found, in a cell of its own with the whole layer. But Ru(chd)(CO)3* was sought by landing the free molecule, so a lower form may lie behind a barrier. A path may pass through such a form, and the values still count from the given one.", "the_layer_alone_in_rev-vdW-DF2": {"copies_by_their_bonds": {"C to 1 Ru": 6}}, "search": "The learned potential PET-MAD began 18 scans and 40 guesses with the bonds half made, tried tops in 64 further arrangements of the spectators, and refined the lowest. DFT tried 3 of its lowest paths, and a lower one may exist. Moves between sites, of the spectators too, are taken to be faster than the step.", "known_errors": ["Against 15 barriers of small molecules on Ru, Rh, Ir and NiAl, derived from measurements (three are those of functionals that match molecular beams, one of them RPBE), the mean absolute error was 0.41 eV (46% of the mean size) in rev-vdW-DF2, 0.50 (55%) in r²SCAN+rVV10, 0.35 (39%) in optB88-vdW and 0.16 (18%) in RPBE. On average rev-vdW-DF2 put the 7 from the gas 0.56 eV (77%) too low, the 5 splittings on the surface 0.29 eV (31%) too low and the 3 recombinations 0.28 eV (22%) too high. In rev-vdW-DF2, 29 differences between them of over 0.2 eV (0.87 on average) were 58% off, and 86% had the right sign. So rev-vdW-DF2 missed our pass mark (0.2 eV and 25%, with differences under 50% off and 85% right in sign). RPBE met it. Trends between faces are barely tested. No measured case had a halogen, a precursor or a large ligand, or was on Mo or a silicide.", "In all 26 whole reactions that were checked against tabulated enthalpies (of metal halides, carbonyls and RuO₄), all four methods put the way from the gaseous precursor to the film too far uphill, by a mean 1.6 to 1.9 eV a molecule (47% to 57% of the mean size). Their spread doesn't show this error, and how it's shared among the steps is unknown.", "That check is of clean faces. Among spectators only two values were checked, water's binding among O on Ru and CO's barrier to burning among O on Rh (with 0.44 of a layer, against the measured 0.5), and the mean absolute error was 0.18 eV (20% of the mean size) in rev-vdW-DF2, 0.33 (37%) in r²SCAN+rVV10, 0.18 (21%) in optB88-vdW and 0.27 (30%) in RPBE. These are too few for a pass.", "A lower arrangement may exist. A fragment that is no step's reactant has seldom had such a start.", "Of 161 random states and tops on covered faces, a search twice as long from another seed found one lower by over 0.1 eV for 29 (18%), by 1.12 eV at most, and only a higher one for 25. It found one for 1 of the 2 that had none.", "In 14 random cases with no spin in the narrower cells, VASP's r²SCAN+rVV10 gave the saddles' heights over their two ends within 0.008 eV of this program's on average (1.0% of their mean size), and 0.04 eV at worst."], "outcome": "The top is a saddle that was converged on DFT's forces, with a negative curvature along its mode. DFT relaxations from its two sides gave the structures before and after it. Those could stop at 0.05 eV/Å, so either may be a shelf and no true minimum.", "top_above_the_reactants_eV": {"covered": {"rev-vdW-DF2": 0.14, "r²SCAN+rVV10": 0.16, "optB88-vdW": 0.08, "RPBE": 0.07, "range": "0.09 eV, 80% of their mean size (0.08 eV without RPBE)"}, "clean": {"rev-vdW-DF2": 0.2, "r²SCAN+rVV10": 0.23, "optB88-vdW": 0.11, "RPBE": 0.14}}, "top_above_the_free_molecule_eV": {"covered": {"rev-vdW-DF2": -3.64, "r²SCAN+rVV10": -4.27, "optB88-vdW": -3.46, "RPBE": -0.74, "range": "3.53 eV, 117% of their mean size (0.81 eV without RPBE)", "signs": "agree"}, "clean": {"rev-vdW-DF2": -3.53, "r²SCAN+rVV10": -4.16, "optB88-vdW": -3.34, "RPBE": -1.05}}, "rise_of_the_top_from_the_clean_face_eV": {"rev-vdW-DF2": -0.1, "r²SCAN+rVV10": -0.11, "optB88-vdW": -0.12, "RPBE": 0.32, "range": "0.44 eV, 271% of their mean size (0.02 eV without RPBE)", "signs": "differ, but only by RPBE's"}, "entrance": "PET-MAD pressed the molecule through the layer onto the slab and lifted it off in several ways, and DFT relaxed only the highest point of the lowest one or two, with the height of its centre held and springs that keep its bonds from stretching far, which can raise it. A point whose layer then moved by over 0.8 Å is passed over, so the easiest way in may be lower. It lay 5.4 Å from the slab, and at -0.18 eV against the free molecule in rev-vdW-DF2. So no clear barrier over the gas was seen, but the potential may hide one further in.", "rates": {"about": "By transition-state theory, at kT/h over the highest in free energy of the top and the two sides, with no tunnelling, diffusion or count of equivalent paths. Where two fragments meet, a constant is per site, and is to be multiplied by both coverages. The adsorbate's atoms vibrate harmonically on a rigid slab, with imaginary modes and those under 50 cm⁻¹ raised to that, which understates the entropy of what is loosely bound. They leave out the layer's own vibrations and the entropy of its arrangements. The products apart have no energy here, so no rise to them is counted.", "°C": [200, 300, 400], "forward": {"rev-vdW-DF2_zero_point_change_to_the_top_eV": -0.04, "rev-vdW-DF2_prefactor_over_the_top_at_300_°C_per_s": "2.4e+13", "log10_rate_constant_per_s": {"rev-vdW-DF2": [12.2, 12.5, 12.7], "r²SCAN+rVV10": [12.1, 12.4, 12.6], "optB88-vdW": [12.9, 13.0, 13.1], "RPBE": [12.9, 13.1, 13.1], "range": [0.8, 0.7, 0.5], "range_without_RPBE": [0.8, 0.6, 0.5]}}, "from_the_gas": {"about": "Of an ideal gas that is trapped at every collision, and then either leaves or takes this step, on 15 sites a nm². It assumes a free way to where the path begins, which may be a ready hole in the layer, so the real chance may be orders of magnitude lower.", "collisions_per_site_and_s_at_10_Pa": [5000.0, 4500.0, 4200.0], "log10_chance_per_collision_if_the_way_in_is_free": {"rev-vdW-DF2": [0.0, 0.0, 0.0], "r²SCAN+rVV10": [0.0, 0.0, 0.0], "optB88-vdW": [0.0, 0.0, 0.0], "RPBE": [-0.1, -0.9, -1.8], "range": [0.1, 0.9, 1.8], "range_without_RPBE": [0.0, 0.0, 0.0]}}}, "in_rev-vdW-DF2": {"apart": {"Ru(chd)(CO)3*": "Ru to 3 Ru; C to 3 Ru (×3); O to 1 Ru (×3)"}, "along_the_path": {"before": {"eV_against_the_top_on_the_structures_mesh": -0.06, "parting_Ru1–C16_Å": 2.23, "bonded": "Ru to 3 Ru; C to 3 Ru (×3); O to 1 Ru (×3)"}, "top": {"eV_against_the_top_on_the_structures_mesh": 0.0, "parting_Ru1–C16_Å": 2.57, "bonded": "Ru to 3 Ru; C to 3 Ru (×3); O to 1 Ru (×2)"}, "after": {"eV_against_the_top_on_the_structures_mesh": -0.48, "parting_Ru1–C16_Å": 3.75, "bonded": "Ru to 3 Ru; C to 3 Ru (×2); O to 1 Ru (×2); C to 2 Ru"}}, "at_the_top": {"bonds_to_the_slab_Å": {"Ru1–Ru(s)": [2.68, 2.69, 2.98], "C16–Ru(s)": [1.94, 2.26, 2.52], "C18–Ru(s)": [2.12, 2.24, 2.28], "O19–Ru(s)": [2.15], "C20–Ru(s)": [2.07, 2.32, 2.43], "O21–Ru(s)": [2.22]}, "own_bonds_Å": {"Ru1–C2": 2.2, "Ru1–C4": 2.17, "C2–C4": 1.43, "Ru1–C6": 2.23, "C4–C6": 1.43, "C6–C8": 1.51, "C8–C11": 1.54, "Ru1–C14": 2.31, "C2–C14": 1.42, "C11–C14": 1.51, "C16–O17": 1.21, "Ru1–C18": 2.0, "C18–O19": 1.26, "Ru1–C20": 2.01, "C20–O21": 1.24}, "bader_charge_e": -1.07, "bader_charges_e": {"Ru1": 0.62, "C2": -0.09, "C4": -0.1, "C6": -0.07, "C8": 0.06, "C11": 0.06, "C14": -0.1, "C16": 0.55, "O17": -1.09, "C18": 0.39, "O19": -1.06, "C20": 0.45, "O21": -1.07}, "work_function_eV": {"the_layer_alone": 5.92, "with_it": 5.18}, "wavenumbers_cm-1": "102i 49 63 76 94 111 135 144 152 172 211 223 253 257 274 278 309 331 354 364 397 415 430 444 463 531 540 548 599 773 822 838 852 879 910 957 989 1000 1007 1056 1114 1130 1168 1213 1257 1306 1328 1386 1398 1407 1416 1444 1456 1470 1626 2916 2928 2990 3006 3061 3072 3092 3107", "to_the_nearest_spectators_Å": ["H15–O(l) 2.82", "H3–O(l) 2.86", "O21–C(l) 3.08"], "structure_Å": "Ru1 0.00 0.00 2.16; C2 -1.12 -0.45 4.00; H3 -1.86 -1.25 3.94; C4 0.27 -0.75 4.18; H5 0.63 -1.78 4.29; C6 1.14 0.38 4.04; H7 2.21 0.17 3.97; C8 0.77 1.71 4.64; H9 1.06 1.69 5.70; H10 1.37 2.50 4.17; C11 -0.73 2.01 4.48; H12 -0.89 2.97 3.96; H13 -1.22 2.10 5.46; C14 -1.44 0.90 3.74; H15 -2.45 1.11 3.38; C16 -1.26 -2.13 1.49; O17 -1.13 -3.00 2.32; C18 0.29 1.86 1.48; O19 0.39 3.01 1.97; C20 1.71 -0.86 1.55; O21 2.75 -1.32 2.05; Ru(s) 0.55 -1.36 -0.08; Ru(s) -0.91 1.13 -0.11; Ru(s) 1.82 1.05 0.05; Ru(s) -0.84 -3.67 -0.11; Ru(s) -2.15 -1.21 0.03; Ru(s) 0.51 3.45 -0.14; Ru(s) 3.26 -1.31 -0.11; O(l) -4.62 2.87 2.99; O(l) -4.56 -1.16 3.01; C(l) 4.65 -3.74 1.88"}}, "run_times": ["a search for a fragment's layers with the learned potential PET-MAD (162 atoms): 6,387 s on 16 vCPUs (Intel Xeon).", "anneals by molecular dynamics, and relaxations with a learned potential, and not DFT (112 atoms): 91 s on one shared H100.", "relaxations with a learned potential, and not DFT (112 atoms): 1 s on one shared H100.", "rev-vdW-DF2 relaxation of a slab in our DFT code, 4 runs (112 atoms): 231 to 380 s each on 16 vCPUs (AMD EPYC, Intel Xeon).", "rev-vdW-DF2 single point on a slab in our DFT code, with a search for lower electronic states, 3 runs (112 to 133 atoms): 95 to 1,033 s each on 16 vCPUs (AMD EPYC, Intel Xeon).", "a search for a fragment's poses with the learned potential PET-MAD (121 atoms): 662 s on 16 vCPUs (AMD EPYC).", "a search for a step's saddles with the learned potential PET-MAD, 3 runs (121 to 133 atoms): 1,128 to 1,979 s each on 16 vCPUs (AMD EPYC, Intel Xeon).", "a search for a fragment's poses among spectators with the learned potential PET-MAD (133 atoms): 1,879 s on 16 vCPUs (Intel Xeon).", "rev-vdW-DF2 search for a saddle and its ends in our DFT code, with the learned potential PET-MAD choosing the steps (133 atoms): 2,083 s on 16 vCPUs (AMD EPYC).", "r²SCAN+rVV10 single point on a slab in our DFT code, with a search for lower electronic states, 2 runs (112 to 133 atoms): 427 to 429 s each on 16 vCPUs (AMD EPYC).", "optB88-vdW single point on a slab in our DFT code, with a search for lower electronic states, 2 runs (112 to 133 atoms): 115 to 497 s each on 16 vCPUs (AMD EPYC, Intel Xeon).", "RPBE single point on a slab in our DFT code, with a search for lower electronic states, 2 runs (112 to 133 atoms): 97 to 239 s each on 16 vCPUs (AMD EPYC, Intel Xeon).", "rev-vdW-DF2 force constants of an adsorbate by finite differences in our DFT code, 4 runs (133 atoms): 1,031 to 2,852 s each on 16 vCPUs (AMD EPYC, Intel Xeon)."]}